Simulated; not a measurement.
{"formula": "Ni2FeV3(PO4)6", "space_group": "P1", "property": "Bader charges", "method": {"name": "r²SCAN+U (U = 2.4 eV on Ni, 2.5 eV on Fe and 1 eV on V), with Bader's analysis of the density", "program": "our DFT code", "known_error": "In our tests on over 100 crystals, our DFT code's and VASP's mean charges of an element differed by 0.01 e in the median, and by about 0.3 e at most, in perchlorates, where our DFT code's match a calculation with all the electrons."}, "notes": ["Sites are numbered by element in the order of the structure's list, and are given only where an element's atoms differ by 0.05 e or more.", "A Bader charge is not an oxidation state: in a salt it's usually smaller, and in an alloy it also counts how the atoms share the space.", "Our own script averages the atoms' charges, and gives any maximum of the density on a bond between two like atoms of a non-metal or metalloid to those atoms.", "The remaining notes are on the crystal's structure and ground state.", "In our tests on oxides, the gap in r²SCAN with a U missed measured ones by 0.5 eV on average, and was about as often too wide as too narrow.", "r²SCAN+U can choose the wrong magnetic order, or give one to a crystal that really has none.", "With a U, an order of the d orbitals can distort a crystal far more than it really does."], "caution": "The crystal's structure or ground state is in some doubt; see the notes after the results.", "values": {"mean_charges_e": {"Ni": 1.46, "Fe": 2.07, "V": 2.24, "P": 3.9, "O": -1.46}, "charges_of_unlike_sites_e": {"V1": 2.32, "V2": 2.31, "V3": 2.08, "O1": -1.51, "O2": -1.49, "O3": -1.49, "O4": -1.42, "O5": -1.5, "O6": -1.44, "O7": -1.5, "O8": -1.42, "O9": -1.5, "O10": -1.45, "O11": -1.45, "O12": -1.41, "O13": -1.42, "O14": -1.45, "O15": -1.44, "O16": -1.49, "O17": -1.42, "O18": -1.49, "O19": -1.45, "O20": -1.5, "O21": -1.4, "O22": -1.49, "O23": -1.49, "O24": -1.5}, "mean_basin_volumes_Å3": {"Ni": 10.3, "Fe": 7.4, "V": 7.1, "P": 2.8, "O": 14.8}}, "structure": {"cell": {"a": 8.345, "b": 8.359, "c": 8.379, "alpha": 61.15, "beta": 61.3, "gamma": 61.3}, "sites": [["Ni", "1a", 0, 0, 0], ["Ni", "1a", 0.4999, 0.4993, 0.4985], ["Fe", "1a", 0.1422, 0.1422, 0.1419], ["V", "1a", 0.3568, 0.3562, 0.355], ["V", "1a", 0.644, 0.6434, 0.6413], ["V", "1a", 0.8574, 0.8605, 0.8593], ["P", "1a", 0.0438, 0.7489, 0.4542], ["P", "1a", 0.2503, 0.5436, 0.9539], ["P", "1a", 0.4552, 0.0433, 0.7488], ["P", "1a", 0.544, 0.9555, 0.2502], ["P", "1a", 0.7496, 0.4559, 0.0422], ["P", "1a", 0.9549, 0.2499, 0.5424], ["O", "1a", 0.0076, 0.8101, 0.6126], ["O", "1a", 0.0518, 0.9068, 0.2567], ["O", "1a", 0.0924, 0.7417, 0.9451], ["O", "1a", 0.1159, 0.3222, 0.4947], ["O", "1a", 0.1848, 0.387, 0.9891], ["O", "1a", 0.2438, 0.5857, 0.4344], ["O", "1a", 0.2579, 0.0513, 0.9062], ["O", "1a", 0.3225, 0.4947, 0.115], ["O", "1a", 0.3872, 0.9917, 0.1842], ["O", "1a", 0.4136, 0.5616, 0.7553], ["O", "1a", 0.4384, 0.2426, 0.5853], ["O", "1a", 0.4949, 0.1164, 0.3231], ["O", "1a", 0.5043, 0.8832, 0.6751], ["O", "1a", 0.5604, 0.7563, 0.4135], ["O", "1a", 0.5864, 0.4371, 0.2416], ["O", "1a", 0.6123, 0.0076, 0.8146], ["O", "1a", 0.6759, 0.5046, 0.8821], ["O", "1a", 0.7422, 0.9467, 0.0942], ["O", "1a", 0.7556, 0.4124, 0.5606], ["O", "1a", 0.8124, 0.6141, 0.0084], ["O", "1a", 0.8829, 0.675, 0.5013], ["O", "1a", 0.9071, 0.2582, 0.0509], ["O", "1a", 0.9458, 0.0917, 0.7408], ["O", "1a", 0.9906, 0.1843, 0.3863]], "relaxed_in": "r²SCAN+U (U = 2.4 eV on Ni, 2.5 eV on Fe and 1 eV on V)", "starting_structure": "a calculated one from the Materials Project"}, "ground_state": {"method": "r²SCAN+U", "program": "our DFT code", "energy_above_hull_meV_per_atom": 17, "magnetic_order": "antiferromagnetic", "kind_of_order_is_decided_in_this_method": false}, "notes_on_the_results": {"notes": ["The remaining notes are on the crystal's structure and ground state.", "The crystal's structure is within 0.1 Å of space group R3.", "The crystal's relaxation began in space group R3 with 36 atoms in the primitive cell, and didn't keep that symmetry.", "The magnetic order is undecided, since the lowest states are too close to rank with confidence."]}, "run_times": {"this_property": ["Our DFT code, r²SCAN+U single point with Bader charges (72 atoms, 72 k-points, spin-polarised): 9.9 min on 32 vCPUs (AMD EPYC)."]}}